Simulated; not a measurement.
{"formula": "ErCoGe", "space_group": "Pnma", "property": "plasma frequency and Fermi velocity", "method": {"name": "r²SCAN", "program": "Our DFT code and BoltzTraP2 26.3.1", "known_error": "In our tests on 28 metals, its plasma frequencies missed the measured ones by 13% in the median and were mostly too high, most of all in the magnets Fe and FeSn, at 1.7 and 2.6 times the measured."}, "notes": ["BoltzTraP2 interpolated the bands from 1008 irreducible k-points. The sums over the Fermi surface are at 300 K, without spin–orbit coupling, averaged over magnetic domains. The plasma frequency is Drude's, unscreened. All electrons are taken to have one mean free path λ, which isn't calculated. Correlations that make electrons heavier are left out.", "These are the figures of the magnetic order that is given, and can change much with that order.", "The remaining notes are on the crystal's structure and ground state.", "Er is calculated as trivalent, with its 4f electrons held in the core, so their moment and levels are left out. Its PAW file is pslibrary's, regenerated with an added f projector that was set by agreement with VASP.", "r²SCAN can give a metal moments that are too large, or that the real one lacks, and can choose the wrong order."], "caution": "The crystal's structure or ground state is in some doubt; see the notes after the results.", "structure": {"cell": {"a": 6.873, "b": 4.207, "c": 7.137}, "sites": [["Er", "4c", 0.0137, 0.25, 0.2021], ["Co", "4c", 0.345, 0.25, 0.9372], ["Ge", "4c", 0.2055, 0.25, 0.6025]], "relaxed_in": "r²SCAN", "starting_structure": "a calculated one from the Materials Project"}, "values": {"plasma_frequency_eV": 1.38, "rms_fermi_velocity_1e5_m_per_s": 1.78, "resistivity_times_mean_free_path_1e-16_ohm_m2": 52.6, "lowest_plasma_frequency_eV": 1.38, "highest_plasma_frequency_eV": 1.39, "resistivity_times_mean_free_path_along_best_axis_1e-16_ohm_m2": 50.9, "resistivity_times_mean_free_path_along_worst_axis_1e-16_ohm_m2": 56.1}, "ground_state": {"method": "r²SCAN", "program": "our DFT code", "energy_above_hull_meV_per_atom": 0, "magnetic_order_without_4f_moments": "antiferromagnetic"}, "notes_on_the_results": {"notes": ["The plasma frequency is 1.39 eV along a, 1.38 along c and 1.38 along b, with a root mean square of 1.38. On their own k-mesh, these sums have 0.40 states per eV and atom at the Fermi level.", "The resistivity times λ is 50.9 × 10⁻¹⁶ Ω m² along a, 51.1 along b and 56.1 along c, with a harmonic mean of 52.6.", "The remaining notes are on the crystal's structure and ground state.", "In its magnetic order, a distortion strains the crystal by up to 0.4% and shifts atoms by up to 0.01 Å, which is averaged out in the structure that is given."]}, "run_times": {"this_property": ["Our DFT code, r²SCAN single point with band energies, 10 runs (24 atoms, 216 k-points, spin-polarised): from 57 s (bands at 63 k-points) to 3.3 min (bands at 336 k-points) on 16 vCPUs (AMD EPYC), summing to 23 min.", "BoltzTraP2, band interpolation and Boltzmann transport, 4 runs (24 atoms, 18 bands): from 3 s (63 irreducible k-points) to 7 s (1,008 irreducible k-points) on 4 vCPUs (Intel Xeon), summing to 17 s.", "Together these used 6.2 vCPU-hours."]}}